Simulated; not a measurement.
{"formula": "TlSn2Br5", "space_group": "I4/mcm", "property": "orbital make-up of the electronic states", "method": {"name": "r²SCAN+rVV10, with Löwdin's projections of the states", "program": "our DFT code", "known_error": "In our tests on 61 crystals, our DFT code and VASP agreed within 0.05 eV on a centre and 1 point on a share nine times in ten, but another choice of orbitals often changes a share by 10 to 60% of itself, and typically moves a centre by 0.1 eV, or by 0.3 for an early metal's d and 0.7 for a metal's p."}, "notes": ["Our DFT code projects the states on free atoms' orbitals, made orthogonal by Löwdin's method, and our own script averages over energy, so counts and shares are approximate.", "A shell's centre is the mean energy of the middle 80% of its filled states, over all its element's atoms, and its marks are the means around their 10% and 90% points. Its count includes its share of the bonds, so a formally empty shell has one too.", "Energies are from the valence-band top, and states are counted down to −17 eV. A shell may have gaps between its marks, so its centre is a mean and needn't be a level. Weight in a distant band can pull a mark far out, and the centre too.", "The shares of the highest filled and the lowest empty state are means over any states that are degenerate with them. Those within 0.3 eV can differ, since a flatter band nearby can outweigh that state.", "The rest of the states lies in shells that aren't named, such as most elements' outer s, or in no orbital, as between the atoms.", "These states are calculated without spin–orbit coupling, which would split Br 4p, Sn 5p and Tl 6p.", "The remaining notes are on the crystal's structure and ground state.", "Without spin–orbit coupling, the gap in r²SCAN+rVV10 of a halide of Tl or Pb is typically about 10% too narrow."], "structure": {"cell": {"a": 8.291, "c": 14.249}, "sites": [["Tl", "4a", 0, 0, 0.25], ["Sn", "8h", 0.1749, 0.6749, 0], ["Br", "4c", 0, 0, 0], ["Br", "16l", 0.1604, 0.6604, 0.3606]], "relaxed_in": "r²SCAN+rVV10", "starting_structure": "a calculated one from the Materials Project"}, "values": {"filled_shells": {"Tl 6s": {"electrons_per_atom": 2.0, "centre_eV": -3.57, "lower_mark_eV": -4.8, "upper_mark_eV": -0.9}, "Tl 6p": {"electrons_per_atom": 0.8, "centre_eV": null, "lower_mark_eV": null, "upper_mark_eV": -1.3}, "Sn 5s": {"electrons_per_atom": 1.9, "centre_eV": -4.82, "lower_mark_eV": -7.1, "upper_mark_eV": -0.3}, "Sn 5p": {"electrons_per_atom": 1.5, "centre_eV": null, "lower_mark_eV": null, "upper_mark_eV": -1.2}, "Br 4p": {"electrons_per_atom": 5.3, "centre_eV": -1.97, "lower_mark_eV": -4.2, "upper_mark_eV": -0.7}}, "shares_within_0.3_eV_of_the_valence_band_top_percent": {"Br 4p": 69, "Sn 5s": 23, "Sn 5p": 6, "Tl 6s": 2, "the rest": 1}, "shares_within_0.3_eV_of_the_conduction_band_bottom_percent": {"Sn 5p": 88, "Br 4p": 5, "Tl 6p": 2, "the rest": 5}, "shares_of_the_highest_filled_state_percent": {"Br 4p": 70, "Sn 5s": 25, "Sn 5p": 4, "the rest": 1}, "shares_of_the_lowest_empty_state_percent": {"Sn 5p": 96, "Br 4p": 1, "the rest": 3}}, "ground_state": {"method": "r²SCAN+rVV10", "program": "our DFT code", "energy_above_hull_meV_per_atom": 0, "magnetic_order": "none"}, "notes_on_the_results": {"notes": ["Part of Tl 6p lies far down, among the s bands, which pull its lower mark down to −14.5 eV, and can pull its centre too, which comes out at −4.62 eV, so neither is given as a value.", "Part of Sn 5p lies far down, among the s bands, which pull its lower mark down to −13.9 eV, and can pull its centre too, which comes out at −3.93 eV, so neither is given as a value."]}, "run_times": {"this_property": ["Our DFT code, r²SCAN+rVV10 single point with density of states (16 atoms, 4×4×4 k-mesh, 8×8×8 k-mesh for the density of states): 27 s on 16 vCPUs (AMD EPYC)."]}}